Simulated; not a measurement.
{"material": "Mo₀.₂₅W₀.₇₅Te₂ on PtSe₂", "family": "stacked monolayers of transition-metal dichalcogenides", "design": {"first": "PtSe2", "second": "Mo0.25W0.75Te2"}, "what": "The band offsets of one monolayer on another. The barrier for an electron is the second sheet's conduction edge less the first's, and for a hole the first's valence edge less the second's. Where a sheet's two faces are of different elements, the one named last faces the other sheet. A polar sheet's free structure may be given either way up. No sheet's stability was tested. Structures are Cartesian, in Å.", "method": "Each free sheet is relaxed in r²SCAN+rVV10 within its structure type, after a rough relaxation in PBEsol. Its band edges against the vacuum are HSE06's, with r²SCAN's shift by spin–orbit coupling. A slightly strained common cell, relaxed in r²SCAN+rVV10, adds the dipole that joining makes. It stands for a twisted or incommensurate stack, on which the spacing and binding depend. The sheets' mixing of states and screening of each other are left out, as are excitons, and an alloy is one ordered cell. All is in VASP, without spin polarisation.", "check_against_measurements": {"summary": "Five measured barriers for electrons, all between dichalcogenides of Mo, W or Pt, were missed by 0.07 eV on average, and the difference between two that share a sheet by 0.13 eV, against 0.29 for predicting no change. Three are differences of excitons' energies that neglect their binding, so are probably too small (Baranowski 2017, Catanzaro 2023, Zhao 2024), one is converted from a valence offset (Li 2021, with Goryca 2019's gaps), and the only one from tunnelling spectra was missed by 0.26 eV (Zhang 2025). No polar sheet, no sheet of Zr, Hf or Pd, and no gap or binding energy was checked.", "properties": {"barrier for electrons": {"bar": "missed, with only five measured junctions and four independent changes, where it asks for six of each (their error in a change was 0.13 eV, against 0.29 for predicting none)", "least_change_taken_as_resolved": "0.3 eV"}}, "failed": {"barrier for holes": "an error in a change of 1.12 eV, against a bar of 0.35 and 1.07 for predicting no change, mostly through three doubtful measurements among nine"}}, "warnings": ["The telluride alloy is in its prismatic form. Grown crystals with over about 8% of W are distorted semimetals instead (Rhodes et al., arXiv:1610.02480)."], "first": {"name": "PtSe2", "formula": "PtSe2", "structure_type": "octahedra, like CdI₂", "edges_against_the_facing_vacuum_eV": {"r2SCAN": {"valence": -5.928, "conduction": -4.34}, "HSE06": {"valence": -6.099, "conduction": -4.167}, "HSE06_with_spin_orbit_shift": {"valence": -5.895, "conduction": -4.154}}, "edges_in_this_cell's_zone": ["Γ", "0.49 Å⁻¹ from Γ"], "gap_eV": 1.741, "least_direct_gap_eV": 2.075, "vacuum_rise_from_far_to_facing_side_eV": 0.0, "before_relaxing": {"symbols": ["Se", "Pt", "Se"], "cell": [[3.6608, 0.0, 0.0], [-1.8304, 3.170346, 0.0], [0.0, 0.0, 16.888908]], "positions": [[-0.0, 2.113564, 7.0], [0.0, 0.0, 8.444454], [1.8304, 1.056782, 9.888908]]}, "relaxed": {"symbols": ["Se", "Pt", "Se"], "cell": [[3.688999, 0.0, 0.0], [-1.844499, 3.194767, 0.0], [0.0, 0.0, 16.65252]], "positions": [[-0.0, 2.129845, 7.0], [-0.0, 0.0, 8.32626], [1.844499, 1.064922, 9.65252]]}}, "second": {"name": "Mo0.25W0.75Te2", "formula": "MoW3Te8", "structure_type": "trigonal prisms, with the metals ordered in a 2×2 cell", "edges_against_the_facing_vacuum_eV": {"r2SCAN": {"valence": -4.885, "conduction": -3.723}, "HSE06": {"valence": -5.062, "conduction": -3.582}, "HSE06_with_spin_orbit_shift": {"valence": -4.825, "conduction": -3.601}}, "edges_in_this_cell's_zone": ["K", "K"], "gap_eV": 1.223, "least_direct_gap_eV": 1.223, "vacuum_rise_from_far_to_facing_side_eV": -0.0, "before_relaxing": {"symbols": ["Te", "Mo", "Te", "Te", "W", "Te", "Te", "W", "Te", "Te", "W", "Te"], "cell": [[7.1788, 0.0, 0.0], [-3.5894, 6.217023, 0.0], [0.0, 0.0, 17.58497]], "positions": [[0.0, 2.072341, 7.0], [0.0, 0.0, 8.792485], [0.0, 2.072341, 10.58497], [-1.7947, 5.180853, 7.0], [-1.7947, 3.108512, 8.792485], [-1.7947, 5.180853, 10.58497], [3.5894, 2.072341, 7.0], [3.5894, 0.0, 8.792485], [3.5894, 2.072341, 10.58497], [1.7947, 5.180853, 7.0], [1.7947, 3.108512, 8.792485], [1.7947, 5.180853, 10.58497]]}, "relaxed": {"symbols": ["Te", "Mo", "Te", "Te", "W", "Te", "Te", "W", "Te", "Te", "W", "Te"], "cell": [[7.085691, 0.0, 0.0], [-3.542846, 6.136389, 0.0], [0.0, 0.0, 17.596653]], "positions": [[-0.0, 2.044153, 7.0], [-0.0, 0.0, 8.798326], [-0.0, 2.044153, 10.596653], [-1.772557, 5.114312, 7.0], [-1.767593, 3.070406, 8.798326], [-1.772557, 5.114312, 10.596653], [3.542846, 2.045463, 7.002985], [-0.0, 6.131966, 8.798326], [3.542846, 2.045463, 10.593668], [1.772557, 5.114312, 7.0], [1.767593, 3.070406, 8.798326], [1.772557, 5.114312, 10.596653]]}}, "alignment": "type II, with electrons in PtSe₂ and holes in Mo₀.₂₅W₀.₇₅Te₂, 0.87 eV apart", "barriers_from_first_into_second_eV": {"electron": 0.355, "hole": -0.872}, "stack": {"principal_strains": [[0.0082, 0.0082], [-0.008, -0.008]], "spacing_A": 3.666, "rigid_binding_meV_per_A2": 16.22, "rise_of_second_sheet_by_the_dipole_eV": -0.198, "before_relaxing": {"symbols": ["Se", "Pt", "Se", "Se", "Pt", "Se", "Se", "Pt", "Se", "Se", "Pt", "Se", "Se", "Pt", "Se", "Se", "Pt", "Se", "Se", "Pt", "Se", "Se", "Pt", "Se", "Se", "Pt", "Se", "Se", "Pt", "Se", "Se", "Pt", "Se", "Se", "Pt", "Se", "Se", "Pt", "Se", "Se", "Pt", "Se", "Se", "Pt", "Se", "Se", "Pt", "Se", "Se", "Pt", "Se", "Se", "Pt", "Se", "Se", "Pt", "Se", "Se", "Pt", "Se", "Se", "Pt", "Se", "Se", "Pt", "Se", "Se", "Pt", "Se", "Se", "Pt", "Se", "Se", "Pt", "Se", "Te", "Mo", "Te", "Te", "W", "Te", "Te", "W", "Te", "Te", "W", "Te", "Te", "Mo", "Te", "Te", "W", "Te", "Te", "W", "Te", "Te", "W", "Te", "Te", "Mo", "Te", "Te", "W", "Te", "Te", "W", "Te", "Te", "W", "Te", "Te", "Mo", "Te", "Te", "W", "Te", "Te", "W", "Te", "Te", "W", "Te", "Te", "Mo", "Te", "Te", "W", "Te", "Te", "W", "Te", "Te", "W", "Te", "Te", "Mo", "Te", "Te", "W", "Te", "Te", "W", "Te", "Te", "W", "Te", "Te", "Mo", "Te", "Te", "W", "Te", "Te", "W", "Te", "Te", "W", "Te"], "cell": [[18.596599, 0.0, 0.0], [-9.298298, 16.105127, 0.0], [0.0, 0.0, 23.678173]], "positions": [[-0.0, 2.147351, 7.0], [0.0, 0.0, 8.32626], [1.859659, 1.073675, 9.65252], [-1.85966, 5.368376, 7.0], [-1.85966, 3.221025, 8.32626], [-0.0, 4.2947, 9.65252], [-3.719319, 8.589402, 7.0], [-3.719319, 6.442051, 8.32626], [-1.85966, 7.515726, 9.65252], [-5.578979, 11.810427, 7.0], [-5.578979, 9.663076, 8.32626], [-3.719319, 10.736751, 9.65252], [-7.438638, 15.031453, 7.0], [-7.438638, 12.884102, 8.32626], [-5.578979, 13.957777, 9.65252], [3.71932, 2.147351, 7.0], [3.71932, 0.0, 8.32626], [5.578979, 1.073675, 9.65252], [1.85966, 5.368376, 7.0], [1.85966, 3.221025, 8.32626], [3.71932, 4.2947, 9.65252], [1e-06, 8.589402, 7.0], [1e-06, 6.442051, 8.32626], [1.85966, 7.515726, 9.65252], [-1.859659, 11.810427, 7.0], [-1.859659, 9.663076, 8.32626], [1e-06, 10.736751, 9.65252], [-3.719318, 15.031453, 7.0], [-3.719318, 12.884102, 8.32626], [-1.859659, 13.957777, 9.65252], [7.43864, 2.147351, 7.0], [7.43864, 0.0, 8.32626], [9.298299, 1.073675, 9.65252], [5.57898, 5.368376, 7.0], [5.57898, 3.221025, 8.32626], [7.43864, 4.2947, 9.65252], [3.719321, 8.589402, 7.0], [3.719321, 6.442051, 8.32626], [5.57898, 7.515726, 9.65252], [1.859661, 11.810427, 7.0], [1.859661, 9.663076, 8.32626], [3.719321, 10.736751, 9.65252], [2e-06, 15.031453, 7.0], [2e-06, 12.884102, 8.32626], [1.859661, 13.957777, 9.65252], [11.15796, 2.147351, 7.0], [11.15796, 0.0, 8.32626], [13.017619, 1.073675, 9.65252], [9.2983, 5.368376, 7.0], [9.2983, 3.221025, 8.32626], [11.15796, 4.2947, 9.65252], [7.438641, 8.589402, 7.0], [7.438641, 6.442051, 8.32626], [9.2983, 7.515726, 9.65252], [5.578981, 11.810427, 7.0], [5.578981, 9.663076, 8.32626], [7.43864, 10.736751, 9.65252], [3.719322, 15.031453, 7.0], [3.719322, 12.884102, 8.32626], [5.578981, 13.957777, 9.65252], [14.877279, 2.147351, 7.0], [14.877279, 0.0, 8.32626], [16.736939, 1.073675, 9.65252], [13.01762, 5.368376, 7.0], [13.01762, 3.221025, 8.32626], [14.877279, 4.2947, 9.65252], [11.15796, 8.589402, 7.0], [11.15796, 6.442051, 8.32626], [13.01762, 7.515726, 9.65252], [9.298301, 11.810427, 7.0], [9.298301, 9.663076, 8.32626], [11.15796, 10.736751, 9.65252], [7.438641, 15.031453, 7.0], [7.438641, 12.884102, 8.32626], [9.298301, 13.957777, 9.65252], [10.27374, 2.087523, 16.678173], [12.264957, 2.470732, 14.879847], [10.27374, 2.087523, 13.08152], [-1.682916, 15.890445, 16.678173], [9.605427, 0.173316, 14.879847], [-1.682916, 15.890445, 13.08152], [9.6083, 5.538376, 16.675188], [6.291787, 1.321196, 14.879847], [9.6083, 5.538376, 13.084505], [6.950793, 3.238626, 16.678173], [8.9427, 3.616954, 14.879847], [6.950793, 3.238626, 13.08152], [8.945413, 8.98972, 16.678173], [10.936629, 9.37293, 14.879847], [8.945413, 8.98972, 13.08152], [6.287054, 6.687515, 16.678173], [8.2771, 7.075514, 14.879847], [6.287054, 6.687515, 13.08152], [8.279973, 12.440574, 16.675188], [4.963459, 8.223393, 14.879847], [8.279973, 12.440574, 13.084505], [5.622465, 10.140823, 16.678173], [7.614372, 10.519151, 14.879847], [5.622465, 10.140823, 13.08152], [3.632098, 4.388255, 16.678173], [5.623315, 4.771465, 14.879847], [3.632098, 4.388255, 13.08152], [0.97374, 2.08605, 16.678173], [2.963785, 2.474049, 14.879847], [0.97374, 2.08605, 13.08152], [2.966658, 7.839109, 16.675188], [-0.349855, 3.621928, 14.879847], [2.966658, 7.839109, 13.084505], [0.30915, 5.539358, 16.678173], [2.301057, 5.917686, 14.879847], [0.30915, 5.539358, 13.08152], [7.617085, 15.891918, 16.678173], [0.31, 0.17, 14.879847], [7.617085, 15.891918, 13.08152], [4.958727, 13.589712, 16.678173], [6.948772, 13.977711, 14.879847], [4.958727, 13.589712, 13.08152], [16.249943, 3.237644, 16.675188], [3.635132, 15.125591, 14.879847], [16.249943, 3.237644, 13.084505], [13.592435, 0.937893, 16.678173], [15.584342, 1.316221, 14.879847], [13.592435, 0.937893, 13.08152], [2.30377, 11.290453, 16.678173], [4.294987, 11.673662, 14.879847], [2.30377, 11.290453, 13.08152], [-0.354588, 8.988247, 16.678173], [1.635458, 9.376246, 14.879847], [-0.354588, 8.988247, 13.08152], [1.63833, 14.741306, 16.675188], [-1.678183, 10.524126, 14.879847], [1.63833, 14.741306, 13.084505], [-1.019177, 12.441556, 16.678173], [0.97273, 12.819884, 14.879847], [-1.019177, 12.441556, 13.08152], [-3.009544, 6.688988, 16.678173], [-1.018328, 7.072197, 14.879847], [-3.009544, 6.688988, 13.08152], [12.928697, 4.386782, 16.678173], [14.918742, 4.774781, 14.879847], [12.928697, 4.386782, 13.08152], [-3.674984, 10.139841, 16.675188], [11.605102, 5.922661, 14.879847], [-3.674984, 10.139841, 13.084505], [12.264107, 7.840091, 16.678173], [14.256014, 8.218419, 14.879847], [12.264107, 7.840091, 13.08152], [-4.337872, 13.591185, 16.678173], [-2.346655, 13.974395, 14.879847], [-4.337872, 13.591185, 13.08152], [11.600369, 11.28898, 16.678173], [-5.006185, 11.676979, 14.879847], [11.600369, 11.28898, 13.08152], [4.294986, 0.936911, 16.675188], [10.276774, 12.824858, 14.879847], [4.294986, 0.936911, 13.084505], [-7.660819, 14.742288, 16.678173], [-5.668913, 15.120616, 14.879847], [-7.660819, 14.742288, 13.08152]]}, "relaxed": {"symbols": ["Se", "Pt", "Se", "Se", "Pt", "Se", "Se", "Pt", "Se", "Se", "Pt", "Se", "Se", "Pt", "Se", "Se", "Pt", "Se", "Se", "Pt", "Se", "Se", "Pt", "Se", "Se", "Pt", "Se", "Se", "Pt", "Se", "Se", "Pt", "Se", "Se", "Pt", "Se", "Se", "Pt", "Se", "Se", "Pt", "Se", "Se", "Pt", "Se", "Se", "Pt", "Se", "Se", "Pt", "Se", "Se", "Pt", "Se", "Se", "Pt", "Se", "Se", "Pt", "Se", "Se", "Pt", "Se", "Se", "Pt", "Se", "Se", "Pt", "Se", "Se", "Pt", "Se", "Se", "Pt", "Se", "Te", "Mo", "Te", "Te", "W", "Te", "Te", "W", "Te", "Te", "W", "Te", "Te", "Mo", "Te", "Te", "W", "Te", "Te", "W", "Te", "Te", "W", "Te", "Te", "Mo", "Te", "Te", "W", "Te", "Te", "W", "Te", "Te", "W", "Te", "Te", "Mo", "Te", "Te", "W", "Te", "Te", "W", "Te", "Te", "W", "Te", "Te", "Mo", "Te", "Te", "W", "Te", "Te", "W", "Te", "Te", "W", "Te", "Te", "Mo", "Te", "Te", "W", "Te", "Te", "W", "Te", "Te", "W", "Te", "Te", "Mo", "Te", "Te", "W", "Te", "Te", "W", "Te", "Te", "W", "Te"], "cell": [[18.596599, 0.0, 0.0], [-9.298298, 16.105127, 0.0], [0.0, 0.0, 23.913415]], "positions": [[-0.001328, 2.14681, 7.002955], [-0.000132, -0.000117, 8.318264], [1.863756, 1.071604, 9.627554], [-1.859009, 5.368186, 7.0], [16.735554, 3.222042, 8.313596], [-0.003022, 4.29048, 9.62657], [-3.718521, 8.589211, 7.002943], [-3.718204, 6.441713, 8.313646], [-1.857654, 7.515521, 9.62749], [-5.579264, 11.810958, 7.002808], [13.017476, 9.6628, 8.312741], [-3.720022, 10.743102, 9.618577], [-7.438377, 15.031829, 7.00489], [-7.438726, 12.883834, 8.315563], [-5.581368, 13.959044, 9.626699], [3.720085, 2.147575, 7.003275], [3.720585, 0.00041, 8.315355], [5.585096, 1.073012, 9.627178], [1.859274, 5.368026, 7.002493], [1.859008, 3.220836, 8.313459], [3.720327, 4.293678, 9.615418], [0.000599, 8.588696, 7.004282], [-0.000335, 6.441247, 8.314636], [1.854257, 7.513138, 9.625389], [-1.86092, 11.810566, 7.002765], [-1.858934, 9.662761, 8.315974], [0.000158, 10.738441, 9.630166], [-3.719355, 15.032403, 7.000449], [-3.719817, 12.885911, 8.313378], [-1.861526, 13.959855, 9.629277], [7.439962, 2.146464, 7.002421], [7.439034, -0.000457, 8.313794], [9.294358, 1.068867, 9.62765], [5.578388, 5.36871, 7.003316], [5.580567, 3.220285, 8.313442], [7.439468, 4.299108, 9.626218], [3.719093, 8.590748, 7.003141], [3.718827, 6.443305, 8.313348], [5.575488, 7.52198, 9.624543], [1.859613, 11.810457, 7.004243], [1.859729, 9.663316, 8.318232], [3.723401, 10.735581, 9.628183], [-0.000872, 15.030428, 7.001587], [-0.001196, 12.883628, 8.315777], [1.860481, 13.95268, 9.621421], [11.158113, 2.147083, 7.004172], [11.156536, -0.000384, 8.313407], [13.012388, 1.07521, 9.619057], [9.29794, 5.368063, 7.00587], [9.298689, 3.220219, 8.318168], [11.158113, 4.293407, 9.630323], [7.437264, 8.58947, 7.00094], [7.437868, 6.442854, 8.315888], [9.297703, 7.515711, 9.628836], [5.579739, 11.810896, 7.001073], [5.578941, 9.663847, 8.313949], [7.438764, 10.73486, 9.630303], [3.718952, 15.031139, 7.002884], [3.719976, 12.883337, 8.313981], [5.58417, 13.959871, 9.620087], [14.875957, 2.148682, 7.002088], [14.876631, 0.000867, 8.313019], [16.734903, 1.080165, 9.626993], [13.018146, 5.369506, 7.003174], [13.017237, 3.222853, 8.315228], [14.878016, 4.296554, 9.629895], [11.157499, 8.588872, 7.003325], [11.157903, 6.441727, 8.317531], [13.024854, 7.513139, 9.621426], [9.298931, 11.808989, 7.002473], [9.296746, 9.662079, 8.313914], [11.152905, 10.73135, 9.62062], [7.438864, 15.031073, 7.003845], [7.439636, 12.882522, 8.31437], [9.296598, 13.95642, 9.629589], [10.274676, 2.088358, 16.911384], [12.265749, 2.471818, 15.102269], [10.277265, 2.089716, 13.288981], [-1.683867, 15.889241, 16.911982], [9.601608, 0.176094, 15.101115], [-1.684726, 15.890073, 13.284401], [9.609067, 5.538323, 16.907839], [6.290999, 1.319554, 15.10161], [9.607587, 5.538559, 13.28985], [6.950603, 3.239046, 16.91219], [8.942591, 3.616995, 15.100386], [6.947351, 3.233901, 13.291517], [8.946381, 8.989731, 16.912165], [10.934894, 9.374879, 15.104029], [8.945214, 8.994299, 13.287643], [6.287554, 6.686427, 16.91221], [8.279154, 7.076361, 15.101131], [6.290617, 6.682624, 13.292438], [8.279825, 12.440834, 16.907828], [4.965819, 8.223161, 15.101562], [8.278804, 12.439215, 13.290489], [5.621705, 10.141759, 16.911593], [7.613386, 10.518959, 15.101023], [5.622453, 10.140525, 13.285221], [3.632972, 4.388488, 16.913415], [5.624958, 4.770174, 15.104822], [3.632586, 4.389544, 13.303028], [0.97274, 2.085133, 16.911907], [2.961357, 2.473382, 15.103582], [0.970078, 2.089974, 13.289514], [2.966817, 7.839719, 16.908655], [-0.349381, 3.624219, 15.101932], [2.972665, 7.840146, 13.295135], [0.308486, 5.541108, 16.912252], [2.300791, 5.920016, 15.103841], [0.308944, 5.544804, 13.290085], [7.618686, 15.89154, 16.911845], [0.310649, 0.169902, 15.100137], [7.618005, 15.887871, 13.290108], [4.958815, 13.587832, 16.912953], [6.94795, 13.977151, 15.101359], [4.953351, 13.584806, 13.297398], [16.250265, 3.238122, 16.90834], [3.635859, 15.125359, 15.105389], [16.252383, 3.237846, 13.289434], [13.592512, 0.938858, 16.912772], [15.588151, 1.316144, 15.1026], [13.597437, 0.937516, 13.299557], [2.304418, 11.290411, 16.911852], [4.293243, 11.670891, 15.10236], [2.302843, 11.29257, 13.287648], [-0.354355, 8.986661, 16.911513], [1.635504, 9.376824, 15.099973], [-0.355462, 8.984793, 13.286869], [1.637632, 14.741458, 16.908574], [-1.675317, 10.523842, 15.10182], [1.636542, 14.747401, 13.299761], [-1.019693, 12.442462, 16.911814], [0.972059, 12.819214, 15.10115], [-1.019964, 12.442603, 13.286827], [-3.008616, 6.688856, 16.911931], [-1.020009, 7.07284, 15.101243], [-3.012189, 6.685628, 13.287858], [12.928193, 4.38587, 16.911691], [14.918363, 4.774324, 15.101074], [12.930716, 4.385689, 13.286764], [-3.674624, 10.139525, 16.908767], [11.605277, 5.921405, 15.100251], [-3.67504, 10.134634, 13.302673], [12.262236, 7.840282, 16.912634], [-4.343567, 8.215085, 15.103111], [12.257572, 7.844011, 13.295963], [-4.335707, 13.59179, 16.912327], [-2.344576, 13.974776, 15.10131], [-4.330544, 13.589884, 13.289636], [11.600159, 11.28874, 16.912776], [-5.004011, 11.678347, 15.104727], [11.604103, 11.29197, 13.297511], [4.294823, 0.935981, 16.908327], [10.27713, 12.827331, 15.101332], [4.291202, 0.936067, 13.293793], [-7.661093, 14.743386, 16.911529], [-5.66837, 15.118277, 15.10052], [-7.659123, 14.743476, 13.286267]]}}, "run_times": ["r²SCAN+rVV10 relaxation of a free sheet in VASP, on 9×9 k-points (3 atoms): 258 s on 16 vCPUs (Intel Xeon).", "r²SCAN and HSE06 bands of a free sheet in VASP, on 12×12 k-points (3 atoms): 101 s on 16 vCPUs (AMD EPYC).", "r²SCAN bands of a free sheet with spin–orbit coupling in VASP, on 24×24 k-points (3 atoms): 111 s on 16 vCPUs (AMD EPYC).", "r²SCAN+rVV10 relaxation of a free sheet in VASP, on 5×5 k-points (12 atoms): 1,601 s on 16 vCPUs (AMD EPYC).", "r²SCAN and HSE06 bands of a free sheet in VASP, on 6×6 k-points (12 atoms): 385 s on 60 vCPUs (Intel Xeon).", "r²SCAN bands of a free sheet with spin–orbit coupling in VASP, on 6×6 k-points (12 atoms): 180 s on 60 vCPUs (Intel Xeon).", "r²SCAN+rVV10 search for the stack's spacing in VASP, on 2×2 k-points (159 atoms): 6,607 s on 60 vCPUs (Intel Xeon).", "r²SCAN+rVV10 relaxation of the stack in VASP, on 2×2 k-points (159 atoms): 5,097 s on 60 vCPUs (Intel Xeon).", "r²SCAN+rVV10 energy and dipole of the stack in VASP, on 2×2 k-points (159 atoms): 5,467 s on 60 vCPUs (AMD EPYC).", "r²SCAN+rVV10 energy and dipole of the stack's lower sheet in VASP, on 2×2 k-points (75 atoms): 2,434 s on 60 vCPUs (AMD EPYC).", "r²SCAN+rVV10 energy and dipole of the stack's upper sheet in VASP, on 2×2 k-points (84 atoms): 1,473 s on 60 vCPUs (Intel Xeon)."]}